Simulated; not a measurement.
{"step": "HCOOH* → CHOH* + O*", "covered_by": "Cl*, 6 in the cell, or 5.3 a nm²", "face": "Mo(110)", "about": "Part of a network of reactions for the thermal atomic layer deposition of Mo on itself. The slab was cut from the crystal at rev-vdW-DF2's lattice (a = 3.149 Å), and is 6.7 Å thick, with its lowest 50% of atoms held. In rev-vdW-DF2's tests of this slab with Cl, CO and an adatom, a finer k-mesh than the energies' moved an energy of adsorption by up to 0.03 eV (1.5%), a wider cell (where the site was the same) by 0.02 eV (0.8%), and more held layers by 0.02 eV (0.9%), where the percentages are of those energies' mean size. ", "method": "Plane-wave PAW DFT in our DFT code. rev-vdW-DF2 made the structures and vibrations, from starts that learned potentials proposed, and r²SCAN+rVV10, optB88-vdW and RPBE are single points on those structures. optB88-vdW is close kin to rev-vdW-DF2, so their agreement shows little. RPBE has no dispersion, so it binds large fragments too weakly, to the slab and to each other. A star marks what is adsorbed. Energies are electronic, with no zero-point energy unless they say so. PET-MAD ran with D3 dispersion. The slab is Mo64, with its lowest 32 atoms held, in a cell of 1.12 nm² by 22.5 Å, with a dipole correction. Its k-mesh is 2×2 shifted for structures and 3×3 for energies, which are extrapolated from a Gaussian smearing of 0.2 eV. Each energy had a search for lower electronic states. rev-vdW-DF2's also tested for a magnet, and the other methods have spin only where it found one. In a bond or a structure the slab's atoms are marked (s) and the layer's (l), and z is from the slab's highest atom under the layer alone. Atoms count as bonded within 1.22 times the sum of their covalent radii plus 0.1 Å, and hollows of different stacking aren't told apart. Wavenumbers are with the slab held still, so by the reduced mass the stretch of a bond to one of its atoms is too low, by up to about half where that atom is much the lighter. The layer is held still too, so the stretch of a heavy atom's bond to one of its light atoms can be several times too low. The layer's copies are spectators, and whatever the equation names is added to them. Every structure has that same count, which stay whole on the slab but are arranged anew, and its energy is taken against the layer alone, as its own search arranged it, which needn't be the lowest way. What is added can squeeze the spectators into the rest of a small cell, which can cost more than on a wide face at this coverage. Only a metal atom that is added, bare or in a complex, may bond to spectators, and not if one of its ligands is their like. Any other bond to one counts as another species, and so as another step. Whether such a layer would form, or last at a process's temperature, isn't tested here. Each reactant and product is at its lowest found, in a cell of its own with the whole layer.", "the_layer_alone_in_rev-vdW-DF2": {"copies_by_their_bonds": {"Cl to 3 Mo": 6}}, "search": "The learned potential PET-MAD began 18 scans and 40 guesses with the bonds half made, tried tops in 64 further arrangements of the spectators, and refined the lowest. DFT tried 3 of its lowest paths, and a lower one may exist. Moves between sites, of the spectators too, are taken to be faster than the step.", "known_errors": ["Against 15 barriers of small molecules on Ru, Rh, Ir and NiAl, derived from measurements (three are those of functionals that match molecular beams, one of them RPBE), the mean absolute error was 0.41 eV (46% of the mean size) in rev-vdW-DF2, 0.50 (55%) in r²SCAN+rVV10, 0.35 (39%) in optB88-vdW and 0.16 (18%) in RPBE. On average rev-vdW-DF2 put the 7 from the gas 0.56 eV (77%) too low, the 5 splittings on the surface 0.29 eV (31%) too low and the 3 recombinations 0.28 eV (22%) too high. In rev-vdW-DF2, 29 differences between them of over 0.2 eV (0.87 on average) were 58% off, and 86% had the right sign. So rev-vdW-DF2 missed our pass mark (0.2 eV and 25%, with differences under 50% off and 85% right in sign). RPBE met it. Trends between faces are barely tested. No measured case had a halogen, a precursor or a large ligand, or was on Mo or a silicide.", "That check is of clean faces. Among spectators only two values were checked, water's binding among O on Ru and CO's barrier to burning among O on Rh (with 0.44 of a layer, against the measured 0.5), and the mean absolute error was 0.18 eV (20% of the mean size) in rev-vdW-DF2, 0.33 (37%) in r²SCAN+rVV10, 0.18 (21%) in optB88-vdW and 0.27 (30%) in RPBE. These are too few for a pass.", "A lower arrangement may exist. A fragment that is no step's reactant has seldom had such a start.", "Of 161 random states and tops on covered faces, a search twice as long from another seed found one lower by over 0.1 eV for 29 (18%), by 1.12 eV at most, and only a higher one for 25. It found one for 1 of the 2 that had none.", "In 14 random cases with no spin in the narrower cells, VASP's r²SCAN+rVV10 gave the saddles' heights over their two ends within 0.008 eV of this program's on average (1.0% of their mean size), and 0.04 eV at worst."], "outcome": "The top is a saddle that was converged on DFT's forces, with a negative curvature along its mode. DFT relaxations from its two sides gave the structures before and after it. Those could stop at 0.05 eV/Å, so either may be a shelf and no true minimum.", "top_above_the_reactants_eV": {"covered": {"rev-vdW-DF2": 0.35, "r²SCAN+rVV10": 0.4, "optB88-vdW": 0.32, "RPBE": 0.21, "range": "0.19 eV, 59% of their mean size (0.08 eV without RPBE)"}, "clean": {"rev-vdW-DF2": 0.38, "r²SCAN+rVV10": 0.4, "optB88-vdW": 0.36, "RPBE": 0.39}}, "top_above_the_free_molecule_eV": {"covered": {"rev-vdW-DF2": -0.67, "r²SCAN+rVV10": -0.82, "optB88-vdW": -0.74, "RPBE": 0.31, "range": "1.13 eV, 178% of their mean size (0.15 eV without RPBE)", "signs": "differ, but only by RPBE's"}, "clean": {"rev-vdW-DF2": -1.31, "r²SCAN+rVV10": -1.54, "optB88-vdW": -1.36, "RPBE": -0.28}}, "top_above_the_products_eV": {"covered": {"rev-vdW-DF2": 1.33, "r²SCAN+rVV10": 1.48, "optB88-vdW": 1.27, "RPBE": 1.19, "range": "0.29 eV, 22% of their mean size (0.21 eV without RPBE)"}, "clean": {"rev-vdW-DF2": 1.51, "r²SCAN+rVV10": 1.61, "optB88-vdW": 1.46, "RPBE": 1.51}}, "reaction_energy_eV": {"covered": {"rev-vdW-DF2": -0.98, "r²SCAN+rVV10": -1.08, "optB88-vdW": -0.95, "RPBE": -0.98, "range": "0.13 eV, 13% of their mean size (0.13 eV without RPBE)", "signs": "agree"}, "clean": {"rev-vdW-DF2": -1.13, "r²SCAN+rVV10": -1.21, "optB88-vdW": -1.1, "RPBE": -1.12}}, "rise_of_the_top_from_the_clean_face_eV": {"rev-vdW-DF2": 0.64, "r²SCAN+rVV10": 0.72, "optB88-vdW": 0.62, "RPBE": 0.59, "range": "0.13 eV, 20% of their mean size (0.10 eV without RPBE)", "signs": "agree"}, "rates": {"about": "By transition-state theory, at kT/h over the highest in free energy of the top and the two sides, with no tunnelling, diffusion or count of equivalent paths. Where two fragments meet, a constant is per site, and is to be multiplied by both coverages. The adsorbate's atoms vibrate harmonically on a rigid slab, with imaginary modes and those under 50 cm⁻¹ raised to that, which understates the entropy of what is loosely bound. They leave out the layer's own vibrations and the entropy of its arrangements.", "°C": [200, 300, 400], "forward": {"rev-vdW-DF2_zero_point_change_to_the_top_eV": -0.03, "rev-vdW-DF2_prefactor_over_the_top_at_300_°C_per_s": "1.5e+13", "log10_rate_constant_per_s": {"rev-vdW-DF2": [9.7, 10.3, 10.8], "r²SCAN+rVV10": [9.2, 9.9, 10.4], "optB88-vdW": [10.0, 10.6, 11.0], "RPBE": [11.2, 11.6, 11.8], "range": [2.0, 1.7, 1.4], "range_without_RPBE": [0.8, 0.7, 0.6]}}, "backward": {"rev-vdW-DF2_zero_point_change_to_the_top_eV": 0.06, "rev-vdW-DF2_prefactor_over_the_top_at_300_°C_per_s": "5.5e+12", "log10_rate_constant_per_s": {"rev-vdW-DF2": [-2.1, 0.5, 2.3], "r²SCAN+rVV10": [-3.7, -0.8, 1.2], "optB88-vdW": [-1.4, 1.1, 2.8], "RPBE": [-0.6, 1.7, 3.4], "range": [3.1, 2.5, 2.2], "range_without_RPBE": [2.3, 1.9, 1.6]}}, "from_the_gas": {"about": "Of an ideal gas that is trapped at every collision, and then either leaves or takes this step, on 15 sites a nm². It assumes a free way to where the path begins, which may be a ready hole in the layer, so the real chance may be orders of magnitude lower.", "collisions_per_site_and_s_at_10_Pa": [12000.0, 11000.0, 10000.0], "log10_chance_per_collision_if_the_way_in_is_free": {"rev-vdW-DF2": [0.0, 0.0, -0.1], "r²SCAN+rVV10": [0.0, 0.0, 0.0], "optB88-vdW": [0.0, 0.0, 0.0], "RPBE": [-8.1, -7.5, -6.9], "range": [8.1, 7.5, 6.9], "range_without_RPBE": [0.0, 0.0, 0.1]}}}, "in_rev-vdW-DF2": {"apart": {"HCOOH*": "O to 2 Mo; C to 3 Mo; O to 1 Mo", "CHOH*": "C to 3 Mo; H to 1 Mo", "O*": "O to 3 Mo"}, "along_the_path": {"before": {"eV_against_the_top_on_the_structures_mesh": -0.01, "parting_O1–C2_Å": 1.54, "bonded": "O to 3 Mo; C to 1 Mo"}, "top": {"eV_against_the_top_on_the_structures_mesh": 0.0, "parting_O1–C2_Å": 1.69, "bonded": "O to 3 Mo; C to 1 Mo"}, "after": {"eV_against_the_top_on_the_structures_mesh": -0.79, "parting_O1–C2_Å": 3.02, "bonded": "O to 3 Mo; C to 3 Mo; O to 1 Mo"}}, "at_the_top": {"bonds_to_the_slab_Å": {"O1–Mo(s)": [2.09, 2.1, 2.21], "C2–Mo(s)": [2.15]}, "own_bonds_Å": {"O1–C2": 1.69, "C2–H3": 1.1, "C2–O4": 1.34, "O4–H5": 0.98}, "bader_charge_e": -0.93, "bader_charges_e": {"O1": -1.0, "C2": 0.55, "H3": 0.06, "O4": -1.09, "H5": 0.55}, "work_function_eV": {"the_layer_alone": 4.61, "with_it": 4.68}, "wavenumbers_cm-1": "164i 94 170 247 267 372 440 508 591 1031 1165 1202 1360 3006 3483", "to_the_nearest_spectators_Å": ["H5–Cl(l) 2.57", "H3–Cl(l) 2.94", "O1–Cl(l) 3.49"], "structure_Å": "O1 0.00 0.00 1.27; C2 1.36 0.51 2.13; H3 1.63 -0.43 2.62; O4 1.03 1.41 3.07; H5 0.97 2.30 2.67; Mo(s) -0.24 -1.66 0.00; Mo(s) -1.21 0.97 -0.13; Mo(s) 1.59 0.92 0.03; Cl(l) -0.50 4.24 1.85; Cl(l) 3.64 -2.45 1.89; Cl(l) -0.38 -3.40 1.94"}}, "doubts": ["The barrier to getting through the layer from the gas has no estimate here, and may be what limits this step.", "Some of these results are doubtful; see the notes after them."], "notes_on_the_results": {"doubts": ["In rev-vdW-DF2 1 of 5 starts of CHOH* on the clean face didn't stay as they were. The lowest of those became COH* + H*, 0.67 eV below the given state, which may be short-lived."]}, "run_times": ["a search for a fragment's layers with the learned potential PET-MAD (80 atoms): 1,005 s on 16 vCPUs (AMD EPYC).", "anneals by molecular dynamics, and relaxations with a learned potential, and not DFT (70 atoms): 75 s on one shared H100.", "relaxations with a learned potential, and not DFT (70 atoms): 1 s on one shared H100.", "rev-vdW-DF2 relaxation of a slab in our DFT code, 5 runs (70 atoms): 36 to 62 s each on 16 vCPUs (AMD EPYC).", "rev-vdW-DF2 single point on a slab in our DFT code, with a search for lower electronic states, 3 runs (70 to 75 atoms): 20 to 299 s each on 16 vCPUs (AMD EPYC).", "a search for a fragment's poses with the learned potential PET-MAD (69 atoms): 295 s on 16 vCPUs (AMD EPYC).", "a search for a step's saddles with the learned potential PET-MAD, 2 runs (69 to 75 atoms): 1,169 to 1,200 s each on 16 vCPUs (AMD EPYC, Intel Xeon).", "a search for a fragment's poses among spectators with the learned potential PET-MAD (75 atoms): 285 s on 16 vCPUs (Intel Xeon).", "rev-vdW-DF2 search for a saddle and its ends in our DFT code, with the learned potential PET-MAD choosing the steps (75 atoms): 886 s on 16 vCPUs (Intel Xeon).", "r²SCAN+rVV10 single point on a slab in our DFT code, with a search for lower electronic states, 2 runs (70 to 75 atoms): 107 to 264 s each on 16 vCPUs (AMD EPYC, Intel Xeon).", "optB88-vdW single point on a slab in our DFT code, with a search for lower electronic states, 2 runs (70 to 75 atoms): 40 to 169 s each on 16 vCPUs (AMD EPYC, Intel Xeon).", "RPBE single point on a slab in our DFT code, with a search for lower electronic states, 2 runs (70 to 75 atoms): 29 to 50 s each on 16 vCPUs (AMD EPYC).", "rev-vdW-DF2 force constants of an adsorbate by finite differences in our DFT code (75 atoms): 1,001 s on 16 vCPUs (AMD EPYC)."]}